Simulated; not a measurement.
{"formula": "Zr2RhAs", "space_group": "P2_1/m", "property": "plasma frequency and Fermi velocity", "method": {"name": "r²SCAN", "program": "The DFT code and BoltzTraP2 26.3.1", "known_error": "In our tests on 28 metals, its plasma frequencies missed the measured ones by 13% in the median and were mostly too high, most of all in the magnets Fe and FeSn, at 1.7 and 2.6 times the measured."}, "notes": ["BoltzTraP2 interpolated the bands from 1003 irreducible k-points. The sums over the Fermi surface are at 300 K, without spin–orbit coupling. The plasma frequency is Drude's, unscreened. All electrons are taken to have one mean free path λ, which isn't calculated. Correlations that make electrons heavier are left out."], "values": {"plasma_frequency_eV": 3.35, "rms_fermi_velocity_1e5_m_per_s": 3.36, "resistivity_times_mean_free_path_1e-16_ohm_m2": 16.2, "lowest_plasma_frequency_eV": 2.95, "highest_plasma_frequency_eV": 3.65, "resistivity_times_mean_free_path_along_best_axis_1e-16_ohm_m2": 14.0, "resistivity_times_mean_free_path_along_worst_axis_1e-16_ohm_m2": 20.0}, "structure": {"cell": {"a": 5.432, "b": 3.87, "c": 7.664, "beta": 110.6}, "sites": [["Zr", "2e", 0.2, 0.25, 0.4185], ["Zr", "2e", 0.7303, 0.25, 0.9368], ["Rh", "2e", 0.1313, 0.25, 0.7987], ["As", "2e", 0.6224, 0.25, 0.2986]], "relaxed_in": "r²SCAN", "starting_structure": "a calculated one from the Alexandria database"}, "ground_state": {"method": "r²SCAN", "program": "dft", "energy_above_hull_meV_per_atom": 65, "magnetic_order": "none"}, "notes_on_the_results": {"notes": ["The plasma frequency is 3.65 eV at 23° from the normal to the bc plane, 3.42 along b and 2.95 at 5° from [10−1], with a root mean square of 3.35. On their own k-mesh, these sums have 0.72 states per eV and atom at the Fermi level.", "The resistivity times λ is 14.0 × 10⁻¹⁶ Ω m² at 7° from the normal to the bc plane, 15.8 along b and 20.0 at 7° from c, with a harmonic mean of 16.2."]}, "run_times": {"this_property": ["r²SCAN single point with band energies, 5 runs (8 atoms, 288 k-points): from 9 s (bands at 144 k-points) to 19 s (bands at 1,003 k-points) on 16 vCPUs (AMD EPYC), summing to 67 s.", "BoltzTraP2, band interpolation and Boltzmann transport, 3 runs (8 atoms, 5 bands): from 3 s (144 irreducible k-points) to 6 s (1,003 irreducible k-points) on 4 vCPUs (AMD EPYC), summing to 13 s.", "Together these used 19 vCPU-minutes."]}}